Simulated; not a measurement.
{"formula": "ScNi2Cu", "space_group": "I4/mmm", "property": "relaxed structure and formation energy", "method": {"name": "r²SCAN", "program": "dft", "known_error": "On alloys and other crystals with few anions or none in our tests, it missed measured formation enthalpies by 0.05 eV per atom and volumes by 1.5% on average. Its competing phases and elements may have used any of our builds. Put on one zero, their energies agreed within 0.13 meV per atom in nine of ten, but about one magnetic run in fifty ended in another state."}, "notes": ["A learned potential took the relaxation's first steps, and DFT finished it. No distortion of lower symmetry was looked for, except any that an order of spins or orbitals brings, so the crystal may be unstable against one.", "The hull is built from a list of measured and predicted phases of these elements, in the same method. Most of those were relaxed by a learned potential and then loosely by DFT, which in a few left the potential's cell as it was.", "In our tests the cohesive energies of 22 transition metals missed by 0.4 eV per atom on average, and a compound carries its elements' errors in proportion.", "The states at the Fermi level are averaged over about 0.1 eV.", "The formation energy is relative to hcp Sc (ferromagnetic in r²SCAN, unlike the real metal; the moments lower that metal by about 40 meV per Sc atom), ferromagnetic fcc Ni and fcc Cu."], "structure": {"cell": {"a": 3.853, "c": 6.923}, "sites": [["Sc", "2a", 0, 0, 0], ["Ni", "4d", 0, 0.5, 0.25], ["Cu", "2b", 0, 0, 0.5]], "relaxed_in": "r²SCAN", "before_relaxation": {"source": "a calculated one from the Alexandria database", "space_group": "I4/mmm", "cell": {"a": 3.871, "c": 7.088}, "sites": [["Sc", "2a", 0, 0, 0], ["Ni", "4d", 0, 0.5, 0.25], ["Cu", "2b", 0, 0, 0.5]]}}, "values": {"formation_energy_eV_per_atom": -0.285, "energy_above_hull_meV_per_atom": 82, "cohesive_energy_eV_per_atom": 4.59, "band_gap_eV": 0.0, "states_at_fermi_level_per_eV_per_atom": 0.33, "unenhanced_sommerfeld_coefficient_mJ_per_K2_per_mol_of_atoms": 0.77, "density_g_per_cm3": 7.3, "volume_Å3_per_atom": 12.84, "magnetic_order": "none", "dimensions_of_bonding": 3, "is_polar": false, "nearest_neighbours_Å": {"Ni–Cu": 2.59, "Sc–Ni": 2.59}, "neighbours": {"Sc": "8 Ni at 2.59 Å and 4 Cu at 2.72 Å [cuboctahedron]", "Ni": "4 Sc at 2.59 Å, 4 Cu at 2.59 Å and 4 Ni at 2.72 Å [cuboctahedron]", "Cu": "8 Ni at 2.59 Å and 4 Sc at 2.72 Å [cuboctahedron]"}, "shortest_distances_of_other_pairs_Å": {"Sc–Sc": 3.85, "Cu–Cu": 3.85}, "lowest_mixture_of_other_formulas": [{"formula": "Sc2Ni3Cu4", "space_group": "Fmmm", "share_of_atoms": 0.5, "formation_energy_eV_per_atom": -0.309, "structure_is_from": "Alexandria"}, {"formula": "Sc3Ni8Cu", "space_group": "R3m", "share_of_atoms": 0.333, "formation_energy_eV_per_atom": -0.396, "structure_is_from": "OQMD"}, {"formula": "ScNi2", "space_group": "Fd-3m", "share_of_atoms": 0.167, "formation_energy_eV_per_atom": -0.488, "structure_is_from": "the Materials Project"}], "energy_above_that_mixture_meV_per_atom": 82}, "notes_on_the_results": {"notes": ["Another structure of this formula, one built by analogy in space group Fm-3m, lies 33 meV per atom above the crystal.", "No lower state came from starting with parallel spins."]}, "run_times": {"relaxation_and_ground_state": ["The learned potential PET-OMat, first guess at the structure, which DFT may not use (4 atoms): 10 s on 4 vCPUs (AMD EPYC).", "r²SCAN single point, 4 runs (4 atoms): from 6 s (600 k-points, light settings) to 13 s (600 k-points, spin-polarised, light settings) on 4 vCPUs (Intel Xeon), summing to 35 s.", "r²SCAN relaxation (4 atoms, 800 k-points, 5 steps): 11 s on 4 vCPUs (Intel Xeon).", "r²SCAN relaxation (4 atoms, 4,500 k-points, 6 steps): 12 s on 16 vCPUs (Intel Xeon).", "r²SCAN single point with band energies (4 atoms, 800 k-points, bands at 336 k-points): 12 s on 4 vCPUs (Intel Xeon).", "Together these used 7.7 vCPU-minutes."]}}